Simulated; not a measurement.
{"formula": "Mn2Pd6Pt", "space_group": "C2/m", "property": "relaxed structure and formation energy", "method": {"name": "r²SCAN", "program": "dft", "known_error": "On magnetic metals in our tests, it missed measured formation enthalpies by 0.08 eV per atom and volumes by 2% on average. Its competing phases and elements may have used any of our builds. Put on one zero, their energies agreed within 0.13 meV per atom in nine of ten, but about one magnetic run in fifty ended in another state."}, "notes": ["A learned potential took the relaxation's first steps, and DFT finished it. No distortion of lower symmetry was looked for, except any that an order of spins or orbitals brings, so the crystal may be unstable against one.", "The values with spin–orbit coupling rest on a further run, with no atom moved and the spins started along c. All the others leave it out.", "The hull is built from a list of measured and predicted phases of these elements, in the same method. Most of those were relaxed by a learned potential and then loosely by DFT, which in a few left the potential's cell as it was.", "In our tests the cohesive energies of 22 transition metals missed by 0.4 eV per atom on average, and a compound carries its elements' errors in proportion.", "The states at the Fermi level are averaged over about 0.1 eV.", "A label such as Pd1 counts that element's sites, in the structure's order.", "The formation energy is relative to antiferromagnetic δ-Mn (lower in r²SCAN than its usual form), fcc Pd (ferromagnetic in r²SCAN, unlike the real metal; the moments lower that metal by about 10 meV per Pd atom) and fcc Pt.", "Our list of phases has no other structure of this formula, so none was compared.", "r²SCAN can give a metal moments that are too large, or that the real one lacks, and can choose the wrong order."], "structure": {"cell": {"a": 11.748, "b": 3.848, "c": 6.246, "beta": 108.34}, "sites": [["Mn", "4i", 0.443, 0, 0.6714], ["Pd", "4i", 0.1074, 0, 0.6633], ["Pd", "4i", 0.2207, 0, 0.3359], ["Pd", "4i", 0.3333, 0, 0.9982], ["Pt", "2a", 0, 0, 0]], "relaxed_in": "r²SCAN", "before_relaxation": {"source": "a calculated one from the Alexandria database", "space_group": "C2/m", "cell": {"a": 11.882, "b": 3.865, "c": 6.29, "beta": 108.31}, "sites": [["Mn", "4i", 0.4424, 0, 0.6748], ["Pd", "4i", 0.1071, 0, 0.6627], ["Pd", "4i", 0.2202, 0, 0.3358], ["Pd", "4i", 0.3333, 0, 0.9981], ["Pt", "2a", 0, 0, 0]]}}, "values": {"formation_energy_eV_per_atom": -0.341, "energy_above_hull_meV_per_atom": 12, "cohesive_energy_eV_per_atom": 4.42, "band_gap_eV": 0.0, "states_at_fermi_level_per_eV_per_atom": 0.84, "unenhanced_sommerfeld_coefficient_mJ_per_K2_per_mol_of_atoms": 1.98, "density_g_per_cm3": 11.69, "volume_Å3_per_atom": 14.89, "magnetic_order": "antiferromagnetic", "kind_of_order_is_decided_in_this_method": true, "net_moment_μB_per_formula_unit": 0.0, "formation_energy_with_spin_orbit_eV_per_atom": -0.336, "band_gap_with_spin_orbit_eV": 0.0, "states_at_fermi_level_with_spin_orbit_per_eV_per_atom": 0.85, "dimensions_of_bonding": 3, "is_polar": false, "nearest_neighbours_Å": {"Pd–Pd": 2.7, "Mn–Pd": 2.71, "Mn–Pt": 2.74}, "neighbours": {"Mn": "9 Pd at 2.71 to 2.79 Å, 2 Pt at 2.74 Å and 1 Mn at 2.86 Å [cuboctahedron]", "Pd1": "7 Pd at 2.70 to 2.81 Å, 4 Mn (2 at 2.74 and 2 at 2.76 Å) and 1 Pt at 2.77 Å [cuboctahedron]", "Pd2": "3 Mn (2 at 2.71 and 1 at 2.79 Å), 8 Pd at 2.74 to 2.82 Å and 1 Pt at 2.78 Å [cuboctahedron]", "Pd3": "2 Mn at 2.74 and 2.78 Å, 2 Pt at 2.74 Å and 8 Pd at 2.75 to 2.82 Å [cuboctahedron]", "Pt": "4 Mn at 2.74 Å and 8 Pd (4 at 2.74, 2 at 2.77 and 2 at 2.78 Å) [cuboctahedron]"}, "shortest_distances_of_other_pairs_Å": {"Pt–Pt": 3.85}, "lowest_mixture_of_other_formulas": [{"formula": "Mn3Pd11", "space_group": "Cmmm", "share_of_atoms": 0.778, "formation_energy_eV_per_atom": -0.321, "structure_is_from": "our own calculations"}, {"formula": "MnPdPt2", "space_group": "P4/mmm", "share_of_atoms": 0.222, "formation_energy_eV_per_atom": -0.466, "structure_is_from": "Alexandria"}], "energy_above_that_mixture_meV_per_atom": 12}, "run_times": {"relaxation_and_ground_state": ["The learned potential PET-OMat, first guess at the structure, which DFT may not use (9 atoms): 10 s on 4 vCPUs (AMD EPYC).", "r²SCAN single point (9 atoms, 72 k-points, spin-polarised): 15 s on 4 vCPUs (AMD EPYC).", "r²SCAN single point, 17 runs (spin-polarised): from 9 s (9 atoms, 360 k-points, light settings) to 48 s (18 atoms, 432 k-points) on 16 vCPUs (AMD EPYC), summing to 6.5 min.", "r²SCAN relaxation, 2 runs (spin-polarised, 5 steps): 21 s (18 atoms, 144 k-points) and 22 s (9 atoms, 288 k-points) on 16 vCPUs (AMD EPYC).", "r²SCAN single point with band energies (18 atoms, 432 k-points, bands at 253 k-points, spin-polarised): 1.7 min on 16 vCPUs (AMD EPYC).", "r²SCAN single point with density of states (18 atoms, 96 k-points, 768-point k-mesh for the density of states, spin-polarised): 55 s on 16 vCPUs (AMD EPYC).", "r²SCAN+SOC single point with density of states (18 atoms, 96 k-points, 768-point k-mesh for the density of states): 3.5 min on 16 vCPUs (AMD EPYC).", "Together these used 3.6 vCPU-hours."]}}